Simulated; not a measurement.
{"formula": "CuB2O4", "space_group": "I-42d", "property": "relaxed structure and formation energy", "method": {"name": "r²SCAN", "program": "dft", "known_error": "On oxides and halides in our tests, it missed measured formation enthalpies by 0.07 eV per atom and volumes by 1% on average. Its competing phases and elements may have used any of our builds. Put on one zero, their energies agreed within 0.13 meV per atom in nine of ten, but about one magnetic run in fifty ended in another state."}, "notes": ["A learned potential took the relaxation's first steps, and DFT finished it. No distortion of lower symmetry was looked for, except any that an order of spins or orbitals brings, so the crystal may be unstable against one.", "The hull is built from a list of measured and predicted phases of these elements, in the same method. Most of those were relaxed by a learned potential and then loosely by DFT, which in a few left the potential's cell as it was.", "In our tests the cohesive energies of 22 transition metals missed by 0.4 eV per atom on average, and a compound carries its elements' errors in proportion.", "A label such as Cu1 counts that element's sites, in the structure's order.", "The formation energy is relative to fcc Cu, α-rhombohedral B and O₂ molecules.", "Our list of phases has no other structure of this formula, so none was compared.", "r²SCAN can choose the wrong magnetic order, or give one to a crystal that really has none."], "caution": "Some of these results are doubtful; see the notes after them.", "structure": {"cell": {"a": 11.483, "c": 5.626}, "sites": [["Cu", "4a", 0, 0, 0], ["Cu", "8d", 0.4182, 0.25, 0.125], ["B", "8d", 0.9995, 0.25, 0.125], ["B", "16e", 0.1477, 0.6851, 0.4473], ["O", "8d", 0.2528, 0.25, 0.125], ["O", "8d", 0.5837, 0.25, 0.125], ["O", "16e", 0.0697, 0.6588, 0.2448], ["O", "16e", 0.074, 0.1879, 0.2979]], "relaxed_in": "r²SCAN", "before_relaxation": {"source": "a measured one from the Crystallography Open Database", "space_group": "I-42d", "cell": {"a": 11.484, "c": 5.62}, "sites": [["Cu", "4a", 0, 0, 0], ["Cu", "8d", 0.4185, 0.25, 0.125], ["B", "8d", 0.9989, 0.25, 0.125], ["B", "16e", 0.1484, 0.6838, 0.4492], ["O", "8d", 0.2528, 0.25, 0.125], ["O", "8d", 0.5827, 0.25, 0.125], ["O", "16e", 0.0708, 0.659, 0.2481], ["O", "16e", 0.0745, 0.189, 0.2956]]}}, "values": {"formation_energy_eV_per_atom": -2.092, "energy_above_hull_meV_per_atom": 0, "cohesive_energy_eV_per_atom": 6.04, "band_gap_eV": 1.44, "gap_is_direct": false, "least_direct_gap_eV": 1.45, "density_g_per_cm3": 4.01, "volume_Å3_per_atom": 8.83, "magnetic_order": "ferrimagnetic", "kind_of_order_is_decided_in_this_method": false, "net_moment_μB_per_formula_unit": 0.67, "dimensions_of_bonding": 3, "is_polar": false, "nearest_neighbours_Å": {"B–O": 1.45, "Cu–O": 1.9}, "neighbours": {"Cu1": "4 O at 1.99 Å [CuO₄ square]", "Cu2": "4 O (2 at 1.90 and 2 at 1.98 Å) [CuO₄ square]", "B1 and B2": "4 O at 1.45 to 1.48 Å", "O1, O2, O3 and O4": "2 B at 1.45 to 1.48 Å (114 to 122° apart) and 1 Cu at 1.90 to 1.99 Å"}, "shortest_distances_of_other_pairs_Å": {"Cu–Cu": 3.68}, "lowest_mixture_of_other_formulas": [{"formula": "CuB4O7", "space_group": "Cmcm", "share_of_atoms": 0.857, "formation_energy_eV_per_atom": -2.254, "structure_is_from": "the Materials Project"}, {"formula": "CuO", "space_group": "C2/c", "share_of_atoms": 0.143, "formation_energy_eV_per_atom": -0.771, "structure_is_from": "the Materials Project"}], "energy_above_that_mixture_meV_per_atom": -49}, "measured": ["Measured at an unlisted temperature: a = 11.484 Å and c = 5.620 Å (Martinez-Ripoll et al., Acta Crystallographica B, 1971; COD 9013890). The relaxed volume is 0.1% larger. In the measured cell, the relaxed fractional coordinates put every atom within 0.03 Å of its measured place.", "The measured optical gap is about 4 eV, the edge of charge-transfer absorption, at an unstated temperature, taken here to be of the form with space group I-42d (quoted by Molchanova et al., arXiv:1710.03254, 2017).", "The measured magnetic order is antiferromagnetic, in an incommensurate helix, at low temperature (quoted by Zvereva et al., arXiv:1912.02623, 2019).", "The measured Néel temperature is 21 K (quoted by Imasaka et al., arXiv:1804.06509, 2018).", "A real order can be non-collinear, or repeat over a longer distance than any of the few arrangements that are calculated.", "Measured: density 3.859 g/cm³ (tetragonal).", "Measured: density 3.859 g/cm³ (298 K).", "Measured: optical gap 3.8 eV (onset of charge-transfer absorption; weaker crystal-field absorption at 1.35-2.5 eV).", "Measured: volume 8.90 Å³/atom (diffraction).", "Measured: volume 8.82 Å³/atom (diffraction)."], "notes_on_the_results": {"notes": ["Through its 4 O, each Cu shares corners with 8 B. Through its 4 O, each B shares corners with 4 Cu and 4 B (B–O–B 114 to 122°).", "The relaxed crystal is itself among the listed phases, one from the Materials Project, and the Materials Project or the COD lists a sample in its space group.", "The magnetic order is undecided, since the lowest states are too close to rank with confidence.", "The gap depends on the order: in r²SCAN and on the same k-points, another state, with opposed spins and no net moment, has a gap that is 0.13 eV wider.", "The band gap is indirect, from a point near k = (1, 0, 0.21) to the zone-boundary point k = (0.5, 0.5, 0). Both edges of the gap belong to the majority spin. The least direct gap within one spin lies at a point near k = (1, 0, 0.2). Here k is in the reciprocal axes of the conventional cell.", "Without a U, the gap in r²SCAN of a compound with moments on an open d shell can be several times too narrow."]}, "run_times": {"relaxation_and_ground_state": ["The learned potential PET-MAD, first guess at the structure, which DFT may not use (42 atoms): 10 s on 4 vCPUs (AMD EPYC).", "r²SCAN single point, 6 runs (42 atoms, 24 k-points): from 12 s (light settings) to 32 s (spin-polarised) on 4 vCPUs (Intel Xeon), summing to 2.2 min.", "r²SCAN single point, 14 runs (spin-polarised): from 9 s (42 atoms, 24 k-points, light settings) to 62 s (42 atoms, 160 k-points) on 16 vCPUs, summing to 5.5 min.", "r²SCAN relaxation (42 atoms, 45 k-points, spin-polarised, 5 steps): 31 s on 16 vCPUs (Intel Xeon).", "r²SCAN single point with band energies, 2 runs (42 atoms, 160 k-points, spin-polarised): 30 s (bands at 12 k-points) and 61 s (bands at 37 k-points) on 16 vCPUs (AMD EPYC).", "Together these used 2.2 vCPU-hours."]}}